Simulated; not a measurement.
{"formula": "Sr6PaO8", "space_group": "Fm-3m", "property": "band gap", "method": {"name": "HSE06, without phonons or spin–orbit coupling", "program": "dft", "known_error": "We have no test on such magnets, and in our tests on four magnetic dioxides of actinides HSE06 missed the measured gap by 0.3 eV on average."}, "notes": ["Whether the gap is direct is judged in the zone of the magnetic cell, which is twice as large as the crystal's primitive cell and folds its bands.", "HSE06 with spin–orbit coupling isn't set up here for magnets.", "Spin–orbit coupling, which is left out, splits a partly filled f shell, and may change this gap markedly.", "The remaining notes are on the crystal's structure and ground state.", "Few compounds of Pa have been made, so a missing competing phase is likelier than usual.", "A partly filled 5f shell has several states in r²SCAN, and a calculation can end in one that is up to 0.1 eV per atom above the lowest, with another gap and another ranking of the magnetic orders.", "r²SCAN puts the filled 5f levels of protactinium too high and the empty ones too low, so the real gap may be much wider than r²SCAN's, as it was by 1.5 to 2 eV in our tests of three dioxides.", "The ground state's two gaps alone don't show whether spin–orbit coupling has inverted the bands.", "r²SCAN can choose the wrong magnetic order, or give one to a crystal that really has none."], "caution": "The crystal's structure or ground state is in some doubt; see the notes after the results.", "values": {"band_gap_eV": 1.15, "gap_type": "direct", "least_direct_gap_eV": 1.15, "band_gap_with_spin_orbit_eV": null, "sizes_of_the_largest_moments_within_atomic_spheres_μB": {"Pa": 0.67}}, "structure": {"cell": {"a": 10.299}, "sites": [["Sr", "24d", 0, 0.25, 0.25], ["Pa", "4a", 0, 0, 0], ["O", "8c", 0.25, 0.25, 0.25], ["O", "24e", 0.2193, 0, 0]], "relaxed_in": "r²SCAN", "starting_structure": "a calculated one from the Alexandria database"}, "ground_state": {"method": "r²SCAN", "program": "dft", "energy_above_hull_meV_per_atom": 30, "band_gap_eV": 0.26, "band_gap_with_spin_orbit_eV": 0.17, "magnetic_order": "antiferromagnetic", "kind_of_order_is_decided_in_this_method": false}, "notes_on_the_results": {"notes": ["The remaining notes are on the crystal's structure and ground state.", "The ground state's moments on protactinium are the spins alone, without the orbital moments that spin–orbit coupling brings. The real moments on protactinium, and their order, may be quite different, or they may vanish.", "The magnetic order is undecided, since the lowest states are too close to rank with confidence. The spins lie 7.3 Å or more apart and hardly couple, so they would be paramagnetic at all but the lowest temperatures.", "The gap depends on the order: in r²SCAN and on the same k-points, another state, with a net moment of 1.0 μB per formula unit, has a gap that is 0.13 eV narrower."]}, "run_times": {"this_property": ["HSE06 single point with band energies, 2 runs (30 atoms, 16 k-points, spin-polarised): 7.4 min (bands at 2 k-points) and 7.5 min (bands at 5 k-points) on 16 vCPUs (Intel Xeon).", "HSE06 single point with band energies (30 atoms, 16 k-points, bands at 2 k-points, spin-polarised): 3.1 min on 32 vCPUs (Intel Xeon).", "PBEsol+U single point, 2 runs (30 atoms, 4 k-points, spin-polarised): 15 to 16 s each on 4 vCPUs (Intel Xeon).", "PBEsol+U search for the lowest filling of the orbitals (30 atoms, 4 k-points, spin-polarised, light settings): 15 s on 4 vCPUs (Intel Xeon).", "Together these used 5.7 vCPU-hours."]}}